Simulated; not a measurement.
{"formula": "YVSe4", "space_group": "P-1", "property": "Bader charges", "method": {"name": "r²SCAN+rVV10, with Bader's analysis of the density", "program": "our DFT code", "known_error": "In our tests on over 100 crystals, our DFT code's and VASP's mean charges of an element differed by 0.01 e in the median, and by about 0.3 e at most, in perchlorates, where our DFT code's match a calculation with all the electrons."}, "notes": ["Sites are numbered by element in the order of the structure's list, and are given only where an element's atoms differ by 0.05 e or more.", "A Bader charge is not an oxidation state: in a salt it's usually smaller, and in an alloy it also counts how the atoms share the space.", "Our own script averages the atoms' charges, and gives any maximum of the density on a bond between two like atoms of a non-metal or metalloid to those atoms.", "The remaining notes are on the crystal's structure and ground state.", "The gap in r²SCAN+rVV10 is typically 20 to 30% too narrow, by our tests."], "values": {"mean_charges_e": {"Y": 1.94, "V": 1.42, "Se": -0.84}, "charges_of_unlike_sites_e": {"Se1": -0.86, "Se2": -0.9, "Se3": -0.87, "Se4": -0.73}, "mean_basin_volumes_Å3": {"Y": 15.4, "V": 10.5, "Se": 34.8}}, "structure": {"cell": {"a": 6.688, "b": 6.987, "c": 7.163, "alpha": 85.69, "beta": 90.3, "gamma": 81.68}, "sites": [["Y", "2i", 0.2033, 0.1986, 0.0611], ["V", "2i", 0.2982, 0.7641, 0.8056], ["Se", "2i", 0.0749, 0.038, 0.7288], ["Se", "2i", 0.1039, 0.5242, 0.7706], ["Se", "2i", 0.4006, 0.7784, 0.1067], ["Se", "2i", 0.4362, 0.2524, 0.3828]], "relaxed_in": "r²SCAN+rVV10", "starting_structure": "a calculated one from the Open Quantum Materials Database"}, "ground_state": {"method": "r²SCAN+rVV10", "program": "our DFT code", "energy_above_hull_meV_per_atom": 119, "magnetic_order": "none"}, "run_times": {"this_property": ["Our DFT code, r²SCAN+rVV10 single point with Bader charges (12 atoms, 140 k-points): 23 s on 16 vCPUs (AMD EPYC)."]}}